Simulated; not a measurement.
{"series": "Competing phases: rutile TiO₂ with n times 4 V for Ti and 1 Ti vacancy, in the lowest arrangement found, stress-free", "what_changes": "the share", "about": "These values are gathered from the members' own records, and the series may have further members that aren't given here. A pair of members is compared in the methods that have both. The methods disagree on it if two put it in opposite orders, each by more than any stated margin, and it's otherwise too close to tell if one is within that margin. Signs are counted likewise. A percentage is null where the mean size is within the margin. Agreement between methods doesn't show that they're right.", "quantities": [{"quantity": "the anatase phase's energy over the rutile one's, in meV per formula unit", "methods_and_checks": [{"for": ["n = 0"], "about": "DFT in VASP at 0 K, in small ordered cells, from structures that the learned potential PET-MAD proposed. Each functional has its own relaxations, but for HSE06, which is on the r²SCAN+rVV10 structures. Of the checks against measurements that bear on such cells, r²SCAN+rVV10 passed none and missed 1, as the members' records say. Every method here puts undoped anatase, brookite and α-PbO₂-type TiO₂ below rutile, though all three are measured to lie above it."}, {"for": ["n = 1 in 16 formula units, Ti₁₁V₄O₃₂", "n = 1 in 12 formula units, Ti₇V₄O₂₄"], "about": "DFT in VASP at 0 K, in small ordered cells, from structures that the learned potential PET-MAD proposed. Each functional has its own relaxations, but for HSE06, which is on the r²SCAN+rVV10 structures. Of the checks against measurements that bear on such cells, r²SCAN+rVV10 passed none and missed 1, as the members' records say. A doped cell is one arrangement in one shape of cell, either of which can decide the sign of a change. Every method here puts undoped anatase, brookite and α-PbO₂-type TiO₂ below rutile, though all three are measured to lie above it."}], "members": [{"member": "n = 0", "r²SCAN+rVV10": -4.3, "PBEsol": -62.8, "LDA": -34.6, "HSE06": -91.3}, {"member": "n = 1 in 16 formula units, Ti₁₁V₄O₃₂", "r²SCAN+rVV10": -17.0, "PBEsol": -70.0, "LDA": -42.2, "HSE06": -95.6}, {"member": "n = 1 in 12 formula units, Ti₇V₄O₂₄", "note": "As the cell repeats, its added V atoms form endless sheets of sites under 4.7 Å apart. The rutile cell ends in another form in r²SCAN+rVV10 than in PBEsol and the LDA, so their values are for different structures, in which some distances differ by about 1.4 Å or more, even at one volume.", "r²SCAN+rVV10": -0.5, "PBEsol": -49.1, "LDA": -24.8, "HSE06": -69.8}], "agreement": {"margin": 1.5, "all methods": {"on_each_member's_sign": {"agree": 2, "disagree": 0, "too_close_to_tell": 1}, "on_each_pair's_order": {"agree": 3, "disagree": 0}}, "PBEsol against r²SCAN+rVV10": {"on_each_member's_sign": {"agree": 2, "disagree": 0, "too_close_to_tell": 1}, "on_each_pair's_order": {"agree": 3, "disagree": 0}, "mean_difference": -53.4, "mean_absolute_difference_as_percent_of_the_mean_size": 734.4, "mean_absolute_difference_in_changes_between_members_as_percent_of_their_mean_size": 60.0}, "LDA against r²SCAN+rVV10": {"on_each_member's_sign": {"agree": 2, "disagree": 0, "too_close_to_tell": 1}, "on_each_pair's_order": {"agree": 3, "disagree": 0}, "mean_difference": -26.6, "mean_absolute_difference_as_percent_of_the_mean_size": 366.1, "mean_absolute_difference_in_changes_between_members_as_percent_of_their_mean_size": 36.4}, "HSE06 against r²SCAN+rVV10": {"on_each_member's_sign": {"agree": 2, "disagree": 0, "too_close_to_tell": 1}, "on_each_pair's_order": {"agree": 3, "disagree": 0}, "mean_difference": -78.3, "mean_absolute_difference_as_percent_of_the_mean_size": 1077.5, "mean_absolute_difference_in_changes_between_members_as_percent_of_their_mean_size": 107.3}}}, {"quantity": "the α-PbO₂-type phase's energy over the rutile one's, in meV per formula unit", "methods_and_checks": [{"for": ["n = 0"], "about": "DFT in VASP at 0 K, in small ordered cells, from structures that the learned potential PET-MAD proposed. Each functional has its own relaxations, but for HSE06, which is on the r²SCAN+rVV10 structures. Of the checks against measurements that bear on such cells, r²SCAN+rVV10 passed none and missed 1, as the members' records say. Every method here puts undoped anatase, brookite and α-PbO₂-type TiO₂ below rutile, though all three are measured to lie above it."}, {"for": ["n = 1 in 16 formula units, Ti₁₁V₄O₃₂", "n = 1 in 12 formula units, Ti₇V₄O₂₄"], "about": "DFT in VASP at 0 K, in small ordered cells, from structures that the learned potential PET-MAD proposed. Each functional has its own relaxations, but for HSE06, which is on the r²SCAN+rVV10 structures. Of the checks against measurements that bear on such cells, r²SCAN+rVV10 passed none and missed 1, as the members' records say. A doped cell is one arrangement in one shape of cell, either of which can decide the sign of a change. Every method here puts undoped anatase, brookite and α-PbO₂-type TiO₂ below rutile, though all three are measured to lie above it."}], "members": [{"member": "n = 0", "r²SCAN+rVV10": -26.6, "PBEsol": -22.4, "LDA": -28.5, "HSE06": -6.2}, {"member": "n = 1 in 16 formula units, Ti₁₁V₄O₃₂", "r²SCAN+rVV10": -21.6, "PBEsol": -19.6, "LDA": -25.0, "HSE06": -2.7}, {"member": "n = 1 in 12 formula units, Ti₇V₄O₂₄", "note": "As the cell repeats, its added V atoms form endless sheets of sites under 4.7 Å apart. The rutile cell ends in another form in r²SCAN+rVV10 than in PBEsol and the LDA, so their values are for different structures, in which some distances differ by about 1.4 Å or more, even at one volume.", "r²SCAN+rVV10": -15.2, "PBEsol": -10.2, "LDA": -20.6, "HSE06": 12.0}], "agreement": {"margin": 1.5, "all methods": {"on_each_member's_sign": {"agree": 2, "disagree": 1}, "on_each_pair's_order": {"agree": 3, "disagree": 0}}, "PBEsol against r²SCAN+rVV10": {"on_each_member's_sign": {"agree": 3, "disagree": 0}, "on_each_pair's_order": {"agree": 3, "disagree": 0}, "mean_difference": 3.73, "mean_absolute_difference_as_percent_of_the_mean_size": 17.7, "mean_absolute_difference_in_changes_between_members_as_percent_of_their_mean_size": 26.3}, "LDA against r²SCAN+rVV10": {"on_each_member's_sign": {"agree": 3, "disagree": 0}, "on_each_pair's_order": {"agree": 3, "disagree": 0}, "mean_difference": -3.57, "mean_absolute_difference_as_percent_of_the_mean_size": 16.9, "mean_absolute_difference_in_changes_between_members_as_percent_of_their_mean_size": 30.7}, "HSE06 against r²SCAN+rVV10": {"on_each_member's_sign": {"agree": 2, "disagree": 1}, "on_each_pair's_order": {"agree": 3, "disagree": 0}, "mean_difference": 22.2, "mean_absolute_difference_as_percent_of_the_mean_size": 104.9, "mean_absolute_difference_in_changes_between_members_as_percent_of_their_mean_size": 72.8}}}]}